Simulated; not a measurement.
{"formula": "ZrNBr", "space_group": "R-3m", "property": "point defect", "of": {"defect": "interstitial Zr"}, "method": {"name": "HSE06 supercell at one k-point, with the atoms held where r²SCAN+rVV10 left them after a search in PBEsol, and corrected for its size", "program": "VASP 6.6.1, with our DFT code for the band gap and the permittivities, and pydefect 0.10.1 for the correction"}, "notes": ["Charges from +4 to 0 were calculated, in a supercell of 48 atoms whose images lie 9.6 Å apart. There, at one mean-value k-point, away from Γ, VASP relaxed 14 defect structures with PBEsol, and then, with r²SCAN+rVV10, the best at each charge that the defect held. A relaxation stops, often at its first step in the second functional, once it is predicted to gain under 4 meV more in the first or 8 meV in the second, and that gain is counted. One that runs out of steps may have up to 50 meV left. The size correction (after Kumagai and Oba) uses a static permittivity of 5.9 to 14.4 by axis.", "VASP then ran HSE06 on five of the defect's structures and on the perfect cell, with the atoms held. Those are the states that were stable in r²SCAN or might become so, with any other spin that lay lowest in PBEsol but that neither of the two could hold, and the hybrid hasn't tested any other charge. The valence-band top is the perfect cell's highest level, moved by r²SCAN's step from its k-point to the true top, and the gap of 2.4 eV is HSE06's by our DFT code.", "Where Zr has a partly filled d or f shell, its levels are less sure, since its structures and spins come from semilocal functionals, and a hybrid too can misplace such a shell.", "Each charge's spin was chosen at a k-point that splits degenerate levels, and in PBEsol unless another came close there, so a higher one may be the true one. Only its likeliest places were calculated, so a lower one may have been missed. Only the nearest neighbours are listed, so longer bonds may be left out.", "The remaining notes are on the crystal's structure and ground state.", "The gap in r²SCAN+rVV10 is typically 20 to 30% too narrow, by our tests."], "caution": "Some of these results are doubtful; see the notes after them.", "structure": {"cell": {"a": 3.641, "c": 29.342}, "sites": [["Zr", "6c", 0, 0, 0.1224], ["N", "6c", 0, 0, 0.1961], ["Br", "6c", 0, 0, 0.3884]], "relaxed_in": "r²SCAN+rVV10", "starting_structure": "a calculated one from the Materials Project"}, "values": {"host_band_gap_eV": 2.37, "stable_charges": null, "transition_levels": [{"charges": "+4/+3", "above_valence_band_eV": 0.79, "below_conduction_band_eV": 1.58}, {"charges": "+3/+2", "above_valence_band_eV": null, "below_conduction_band_eV": null}, {"charges": "+2/+1", "above_valence_band_eV": null, "below_conduction_band_eV": null}, {"charges": "+1/0", "above_valence_band_eV": null, "below_conduction_band_eV": null}]}, "ground_state": {"method": "r²SCAN+rVV10", "program": "our DFT code", "energy_above_hull_meV_per_atom": 0, "magnetic_order": "none"}, "notes_on_the_results": {"notes": ["As the Fermi level rises through the gap, the defect's charge seems to go from +4 to +3, then +2, then +1, then 0. (+4/+3) lies 0.79 eV above the valence-band top and 1.58 eV below the conduction-band bottom. (+3/+2) isn't settled: at a charge of +2, a further electron may well be held like the one before it, but this method can't show by how much. (+2/+1) isn't settled: at a charge of +2, a further electron may well be held like the one before it, but this method can't show by how much. (+1/0) isn't settled: at a charge of +1, a further electron may well be held like the one before it, but this method can't show by how much. It isn't known whether the defect can turn negative.", "Counting from the valence-band top, the study from r²SCAN+rVV10's energies, in the same gap, has (+4/+3) at 0.88 eV; (+3/+2) at 2.00 eV; (+2/+1) not settled; (+1/0) not settled. Not all of that study's levels are settled.", "At a charge of +4, it has 6 Br at 2.60 Å. At a charge of +3, with one unpaired electron and 91% of the atoms' spin on one Zr, it has 6 Br at 2.65 Å.", "In HSE06 some of the charge is in a band at a charge of +2, +1 and 0, so those are left out.", "These further numbers aren't settled. States at a charge of +2, +1 and 0 aren't counted, since some of the charge is in a band. If they are counted, then by HSE06's own states, at +4, +3, +2, +1 and 0, (+3/+2) lies 0.45 eV below the conduction-band bottom, (+2/+1) lies 0.40 eV below the conduction-band bottom and (+1/0) lies 0.33 eV below the conduction-band bottom. The energy of so spread an electron depends on the cell. At its one k-point, the perfect crystal's lowest empty level lies 0.13 eV above the conduction-band bottom, and the electron gains up to 0.15 eV by exchange with itself."], "on_the_method": {"known_error": "This sort of defect wasn't checked systematically, but donors' levels deeper than 0.1 eV were 0.3 eV from measured ones on average, and anion vacancies' 0.5 eV."}}, "run_times": {"this_property": ["Our DFT code, r²SCAN single point, 2 runs (6 atoms): 6 s (100 k-points) and 9 s (432 k-points) on 4 vCPUs (AMD EPYC).", "Our DFT code, r²SCAN single point with band energies, 2 runs (6 atoms, 100 k-points): 7 s (bands at 33 k-points) and 8 s (bands at 81 k-points) on 4 vCPUs (AMD EPYC).", "Our DFT code, HSE06 single point with band energies (6 atoms, 100 k-points, bands at 1 k-point): 21 s on 16 vCPUs (AMD EPYC).", "Our DFT code, r²SCAN single point with band energies (6 atoms, 169 k-points, bands at 4 k-points): 6 s on 4 vCPUs (AMD EPYC).", "Our DFT code, r²SCAN DFPT Γ-point phonons, permittivity and Born charges with their ground state (6 atoms, 169 k-points, further k-points of its own for the field's response): 14 s on 16 vCPUs (AMD EPYC).", "pydefect, finite-size charge corrections, 19 runs: 2 to 3 s each on 4 vCPUs (AMD EPYC), summing to 42 s.", "Its runs, timed or not, include those on the perfect crystal, and the semilocal search for the defect's structures."]}}